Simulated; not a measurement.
{"material": "amorphous Ge₃₈Te₆₂", "family": "selector and phase-change alloys", "design": {"base": "Ge", "second": "Te", "second_percent": 62, "third": null, "third_percent": 0, "fourth": null, "fourth_percent": 0}, "nominal_atomic_percent": {"Ge": 38.0, "Te": 62.0}, "method": "One cell of this glass, which learned potentials quenched from the melt and DFT then relaxed. One cell's values scatter about the glass's. The melts were cooled under a load, which was chosen to bring six trial glasses near their measured densities. So fast a quench leaves more disorder than a real glass has, and the composition may really crystallise or unmix. VASP then calculated the cells in r²SCAN+rVV10 at one k-point, without spin. A cell counts as relaxed if no force is over 0.15 eV/Å. A learned potential proposes how the ions follow a strain or a field, and directions in which it slides are pinned. That can leave one cell's modulus a fifth too high. The moduli are Voigt's averages, an upper bound. Neighbours are counted within 0.4 Å of the sum of their covalent radii but not across four-membered rings, and their means are over the atoms. The mean bond length averages each kind of bond's median. The formation energy is from the elements' crystals and molecules, whose runs had their own cutoff and k-meshes, with no correction. The electrons' responses are plain r²SCAN's. The spectrum is of independent electrons on a finer mesh, with the empty bands raised by HSE06's shift. Tauc's line is fitted where α is 100,000 to 400,000 per cm. The index is at 1550 nm, from that spectrum alone. The index leaves out the defects' absorption, below the Tauc gap or under 0.25 eV in r²SCAN. A nearly gapless cell's index can be a fifth from the others'.", "check_against_measurements": {"summary": "Against measurements on chalcogenide films and glasses, this method's mean error, and its root-mean-square error in a change, were: density 3% low and 4% (32 cases, and 1 with no value); Young's modulus 14% low and 20% (32 cases); index 7% high and 11% (18 cases); dielectric constant κ 4% high and 24% (8 cases, and 2 with no value); Tauc gap 22% low and 29% (27 cases). Over amorphous materials of all sorts, they were 1% high and 2% for 50 bond lengths, and 1% high and 13% for 53 coordination numbers. Between like materials the Tauc gap did no better than predicting no change. There were too few cases to judge dielectric constant κ. No formation energy or thermal conductivity was compared.", "properties": {"density": {"bar": "met", "least_change_taken_as_resolved": "10%"}, "Young's modulus": {"bar": "missed, with an error in a change of 20%, against a bar of 13% and 44% for predicting no change", "least_change_taken_as_resolved": "22%"}, "refractive index": {"bar": "missed, with an error in a change of 11%, against a bar of 3.5% and 22% for predicting no change", "least_change_taken_as_resolved": "13%"}, "mean bond length": {"bar": "missed, with an error in a change of 2.7% among films, against a bar of 2% and 22% for predicting no change", "least_change_taken_as_resolved": "4%"}, "mean coordination number": {"bar": "missed, with an error in a change of 13% (15% among films), against a bar of 10% and 69% for predicting no change", "least_change_taken_as_resolved": "17%"}}, "failed": {"Tauc gap, between like materials": "an error in a change of 29%, against a bar of 9% and 24% for predicting no change"}}, "atoms_in_the_cell": {"Ge": 38, "Te": 62}, "density_g_per_cm3": 5.553, "youngs_modulus_gpa": 22.739, "mean_coordination": 2.72, "mean_bond_length_angstrom": 2.698, "formation_energy_ev_per_atom": 0.064, "bulk_modulus_gpa": 19.516, "shear_modulus_gpa": 8.707, "failures": [], "structure_from_the_learned_potential": {"cubic_cell_side_angstrom": 14.57, "positions_angstrom": {"Ge": [[6.609, 8.219, 11.897], [0.397, 8.528, 11.93], [10.051, 5.473, 13.175], [3.67, 8.299, 14.004], [5.644, 1.106, 8.685], [9.031, 9.98, 7.161], [14.305, 13.893, 4.009], [0.571, 11.695, 9.201], [12.182, 7.844, 2.715], [3.638, 3.904, 6.453], [12.362, 3.925, 7.556], [13.866, 5.071, 10.849], [8.544, 6.688, 4.449], [8.834, 4.147, 4.332], [1.802, 7.926, 6.671], [0.247, 5.441, 14.338], [5.896, 5.009, 6.616], [5.165, 4.705, 12.6], [12.033, 11.478, 2.413], [4.603, 12.416, 14.228], [4.62, 11.326, 10.603], [2.732, 6.444, 10.067], [10.517, 0.226, 2.48], [5.375, 0.268, 4.726], [10.881, 6.93, 7.876], [1.693, 6.135, 3.276], [7.891, 12.441, 9.741], [2.282, 1.88, 3.079], [9.69, 8.671, 0.132], [2.801, 14.52, 1.537], [13.064, 0.713, 1.088], [9.38, 2.005, 1.098], [2.06, 14.569, 11.648], [8.359, 9.136, 3.685], [14.131, 0.645, 7.618], [10.714, 1.625, 12.428], [5.061, 8.377, 5.418], [11.21, 13.01, 8.888]], "Te": [[4.576, 7.39, 7.774], [5.154, 1.318, 1.577], [2.81, 8.891, 4.312], [3.105, 4.125, 2.063], [12.791, 6.616, 12.914], [4.062, 1.475, 12.305], [7.892, 2.405, 8.4], [13.768, 8.875, 6.109], [7.195, 2.515, 5.704], [6.602, 10.456, 5.131], [6.447, 13.428, 1.563], [1.335, 5.088, 5.848], [10.555, 9.957, 4.689], [12.478, 6.058, 5.964], [5.917, 6.217, 4.106], [5.434, 13.599, 7.154], [6.411, 11.25, 12.707], [14.294, 1.942, 3.713], [3.704, 12.825, 3.639], [13.965, 11.045, 11.418], [2.5, 10.304, 8.223], [13.708, 5.51, 2.377], [9.337, 8.322, 12.167], [14.182, 9.582, 3.496], [11.272, 1.754, 6.535], [12.132, 14.01, 13.374], [7.575, 3.614, 2.094], [11.403, 3.268, 14.546], [8.378, 7.022, 7.08], [1.494, 12.63, 5.457], [1.977, 4.872, 12.084], [13.223, 12.042, 7.427], [3.665, 2.898, 8.958], [14.463, 1.404, 12.059], [5.783, 6.819, 14.348], [8.322, 13.796, 3.762], [1.798, 14.08, 9.075], [0.151, 7.299, 9.459], [3.044, 1.502, 5.563], [5.952, 14.295, 10.913], [11.035, 4.936, 9.601], [1.402, 7.735, 0.576], [12.219, 9.398, 0.421], [11.842, 13.387, 4.647], [9.108, 12.976, 7.356], [2.267, 12.301, 12.91], [6.421, 5.829, 10.471], [0.629, 2.046, 0.054], [0.144, 3.233, 8.451], [11.141, 3.015, 3.989], [10.256, 12.819, 0.558], [11.116, 9.208, 8.975], [8.249, 1.052, 13.497], [6.769, 10.06, 9.266], [12.098, 0.829, 9.433], [14.408, 12.9, 1.577], [7.75, 3.677, 12.152], [9.551, 6.307, 1.161], [10.213, 11.882, 10.993], [3.27, 8.865, 11.434], [3.846, 10.322, 1.075], [7.81, 10.037, 1.283]]}}, "structure_relaxed_by_dft": {"cubic_cell_side_angstrom": 14.722, "positions_angstrom": {"Ge": [[6.598, 8.408, 12.062], [0.384, 8.638, 12.025], [10.172, 5.478, 13.251], [3.64, 8.484, 14.298], [5.837, 1.037, 8.815], [9.167, 10.107, 7.259], [14.419, 13.991, 3.957], [0.545, 11.95, 9.306], [12.242, 7.793, 2.687], [3.77, 3.737, 6.729], [12.408, 4.017, 7.487], [14.046, 5.144, 10.832], [8.543, 6.703, 4.495], [9.059, 4.187, 4.272], [1.889, 8.405, 6.859], [0.157, 5.386, 14.324], [5.978, 4.99, 6.716], [5.19, 4.853, 12.953], [12.181, 11.48, 2.304], [4.505, 12.63, 14.483], [4.748, 11.703, 10.848], [2.791, 6.658, 10.253], [10.594, 0.116, 2.445], [5.378, 0.404, 4.889], [11.085, 7.044, 7.872], [1.361, 6.201, 3.151], [8.044, 12.544, 9.778], [2.296, 1.887, 3.126], [9.818, 8.722, 0.073], [2.885, 14.605, 1.646], [13.135, 0.631, 1.023], [9.514, 1.975, 1.035], [2.097, 0.023, 11.831], [8.632, 9.179, 3.789], [14.33, 0.581, 7.557], [10.539, 1.437, 12.382], [5.153, 8.379, 5.563], [11.366, 13.313, 9.007]], "Te": [[4.611, 7.451, 7.971], [5.198, 1.27, 1.705], [2.964, 9.063, 4.472], [3.007, 4.188, 2.144], [12.863, 6.611, 12.88], [4.11, 1.397, 12.559], [8.031, 2.441, 8.542], [14.031, 9.166, 6.206], [7.395, 2.613, 5.787], [6.743, 10.433, 5.119], [6.508, 13.507, 1.748], [1.437, 4.97, 6.363], [10.746, 10.012, 4.98], [12.656, 6.129, 5.927], [5.924, 6.198, 4.193], [5.581, 13.728, 7.213], [6.351, 11.329, 13.02], [14.421, 1.892, 3.681], [3.888, 13.009, 3.768], [14.052, 11.099, 11.44], [2.542, 10.648, 8.287], [13.631, 5.462, 2.121], [9.338, 8.577, 12.262], [14.353, 9.399, 3.489], [11.507, 1.769, 6.47], [12.198, 14.156, 13.438], [7.736, 3.567, 2.097], [11.412, 3.21, 14.36], [8.539, 7.127, 7.131], [1.504, 12.781, 5.418], [1.956, 4.847, 12.005], [13.328, 12.291, 7.518], [3.855, 2.762, 9.251], [14.582, 1.418, 12.154], [5.876, 7.126, 14.555], [8.414, 14.039, 3.812], [1.825, 14.302, 9.208], [0.226, 7.441, 9.557], [2.992, 1.466, 5.667], [6.282, 14.292, 10.983], [11.191, 5.043, 9.589], [1.377, 7.607, 0.653], [12.384, 9.373, 0.384], [11.911, 13.494, 4.568], [9.227, 13.244, 7.48], [2.226, 12.461, 13.066], [6.402, 5.851, 10.712], [0.499, 2.013, 0.052], [0.141, 3.4, 8.377], [11.413, 3.107, 3.942], [10.4, 12.885, 0.539], [11.342, 9.313, 8.988], [8.193, 0.952, 13.746], [6.719, 10.299, 9.355], [12.37, 1.038, 9.443], [14.453, 12.964, 1.51], [7.655, 3.696, 12.295], [9.715, 6.357, 1.087], [10.316, 12.128, 11.087], [3.218, 9.04, 11.696], [3.689, 10.533, 1.196], [8.113, 10.172, 1.45]]}}, "run_times": ["melt and quench on a learned NEP in LAMMPS, and an anneal on PET-MAD-S 1.6, 6 runs (100 atoms): 1,000 to 1,334 s each on 4 vCPUs (AMD EPYC).", "r²SCAN+rVV10 relaxation in VASP, 4 runs (100 atoms): 1,297 to 2,132 s each on 16 vCPUs (AMD EPYC).", "r²SCAN response to a field in VASP, 2 runs (100 atoms): 1,858 to 4,070 s each on 16 vCPUs (AMD EPYC, Intel Xeon).", "r²SCAN+rVV10 force constants in VASP, 2 runs (100 atoms): 521 to 628 s each on 16 vCPUs (Intel Xeon).", "r²SCAN+rVV10 elastic constants in VASP, 4 runs (100 atoms): 1,036 to 1,435 s each on 16 vCPUs (AMD EPYC, Intel Xeon).", "HSE06 levels in VASP, 3 runs (100 atoms): 159 to 237 s each on 16 vCPUs (AMD EPYC, Intel Xeon).", "r²SCAN optical spectrum in VASP, 3 runs (100 atoms): 404 to 570 s each on 16 vCPUs (AMD EPYC, Intel Xeon).", "r²SCAN response to a field in VASP, with no result: 85 s on 16 vCPUs (Intel Xeon)."]}